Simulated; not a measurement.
{"case": "P in place of As at the interface of TiN(001) on In₀.₅Ga₀.₅As(001)", "method": "The results below are calculated by density functional theory, and not measured. Each follows the name of its functional. The learned potential PET-MAD relaxed 76 starting structures. From its lowest, r²SCAN in our DFT code (PAW, 500 eV, Gaussian smearing of 0.1 eV) relaxed 6 to 0.02 eV/Å on a shifted 3×3 k-mesh, and gave the listed sites' values on 5×5. The slab has a dipole correction. Its two ends are held, at the distance that PET-MAD's relaxation or else the clean cell gave, unless r²SCAN's stress across it was over 0.3 GPa and so reset that. HSE06, also in our DFT code, ran on the whole cell at r²SCAN's structures. Its value is its difference from r²SCAN on 2×2, added to r²SCAN's. Taking that on 2×2 with another shift instead moves the energies and shifts that are given by up to 0.01 eV. For 2 of HSE06's sites our DFT code warned that a state with a gap or unpaired electrons might lie lower, which wasn't pursued. Band edges are the bulk crystal's in the same functional, placed in the cell by the potential at its atoms. For the lower density, only each region's lowest site, and any undistorted rival of a distorted one, were relaxed again by r²SCAN in a wider cell, with spin where they had it and values on 3×3. The meshes leave a change of under about 0.03 eV between the densities unresolved. A site has spin only where a moment is given. Nothing has spin–orbit coupling.", "check_against_measurements": "Too few measurements were found to check this method on compounds: r²SCAN missed 5 measured shifts of the barrier, all but one by hydrogen at an unknown density, by 0.06 eV (root mean square), against 0.14 eV for guessing no change. At contacts on Si and Ge the same method failed its checks of both segregation energies and shifts. No measurement tested a segregation or partition energy at a contact on a compound, which site is lowest, the barriers themselves, or any value in HSE06 or at the lower density.", "numerical_checks": "In 24 cases at contacts, r²SCAN single points in VASP came within 0.08 eV of our DFT code's for one segregation energy each and any shift, and a finer k-mesh moved those by up to 0.04 eV. A longer search found no lower site for that energy but for a form of Se in Si that only a dense sheet can take. A slab thinner by a fifth moved four dopants' energies at one contact by up to 0.07 eV from the semiconductor's interior and 0.13 eV from the metal's.", "limits": "This is one ordered interface at 0 K, with one dopant atom in each cell. It has no steps, dislocations, vacancies, clusters or second phases, which can dominate a real sample, and nothing tests whether so much of the dopant would dissolve.", "interface": "Calculated figures here are r²SCAN's, unless another method is named. TiN (rock salt, space group Fm-3m, with a = 4.23 Å before straining) is laid with its (001) face on In₀.₅Ga₀.₅As(001), and its [0 1 0] direction along the semiconductor's [1 1 0]. The semiconductor has r²SCAN's own lattice, and the contact is strained to fit it, by −1.5% both along that direction and across it, with a shear strain of 0.4%. That leaves it under a mean compression of 7.6 GPa, which a relaxed film lacks. That stress raises a dopant's energy inside the contact by about 0.24 eV for each 5 Å³ that it adds, and does the opposite for one that shrinks the crystal. This orientation was picked because it fits a small cell, and needn't be the one in which a real film grows. The InGaAs is an ordered stand-in for the random alloy, with In and Ga in alternate (010) planes, so that every As has two of each. The In₀.₅Ga₀.₅As ends in a plane of 4 As, with 2 bonds between those atoms. The next plane has 8 Ti and 8 N, and the one over it 8 Ti and 8 N. The bonds from the semiconductor to the contact, up to 1.2 times the sum of the covalent radii, are 4 As–Ti of 2.78 to 2.81 Å. The slab has 29 Å of the semiconductor under 15 Å of the contact. The contact's far face is held on the strained crystal's sites, and is bare. Hydrogen closes 6 of the 8 bonds of the semiconductor's far face, and lone pairs fill the rest. In r²SCAN the Fermi level lies 0.24 eV inside the bulk's conduction band. The bands stay nearly flat in this thin slab, while in a thick crystal electrons would fill that band and bend it. The learned potential PET-MAD searched over where each crystal ends and how the two lie, and r²SCAN relaxed 3 of its lowest structures. The lowest of those was taken, with chemical potentials in the middle of their range. Short anneals with that potential then found no lower arrangement of the same atoms. The search may have missed a lower structure, and kept only abrupt ones, so any mixing or further reaction of the two crystals is left out. The structure wasn't compared with a measured one.", "definitions": "The segregation energy is that of the cell with P on the lowest site found at the interface, less that with it on the lowest found in one side's interior, both in place of As. It is negative where the dopant prefers the interface, which reaches from about 4.7 Å under the boundary to 4.5 Å over it. The boundary is the height at which In₀.₅Ga₀.₅As, below, meets TiN. The energies in sites count from that lowest site at the interface. Every cell is neutral and has one dopant, so in an interior too the dopants form a sheet. Its carriers can pass to the other side, 1 to 2 nm away, so that reference isn't a bulk crystal's at a set Fermi level. The shift is the doped cell's barrier for electrons less the clean cell's, from the electrostatic potential at the deep atoms of each side, so that it includes any band bending in the first 1 to 2 nm. The barrier for holes changes by as much the other way. A barrier lies between the Fermi level and a band edge of bulk In₀.₅Ga₀.₅As, and is negative where the Fermi level is in that band. It wasn't tried in place of Ga, In, Ti or N or as an interstitial, where it may lie lower.", "warnings": ["HSE06 had a coarse k-mesh here, on which other contacts' shifts were up to about 0.1 eV off.", "Some of these results are doubtful; see the notes after them."], "dopant_density_in_1e14_per_cm2": 1.44, "segregation_energy_eV": {"from the interior of In₀.₅Ga₀.₅As": {"r2SCAN": -0.1, "HSE06": -0.1}}, "electron_barrier_shift_eV": {"r2SCAN": 0.01, "HSE06": 0.01}, "lowest_site_at_the_interface": {"relaxed_in": "r2SCAN", "place": "the third atomic layer of In₀.₅Ga₀.₅As", "sort": "in place of As", "height_over_the_boundary_A": -4.5, "neighbours": "2 Ga at 2.36 to 2.37 Å and 2 In at 2.53 to 2.56 Å", "replaces_atom": 74}, "barriers_eV": {"r2SCAN": {"clean": {"for electrons": -0.29, "for holes": 0.58}, "doped": {"for electrons": -0.28, "for holes": 0.57}}, "HSE06": {"clean": {"for electrons": -0.26, "for holes": 0.89}, "doped": {"for electrons": -0.25, "for holes": 0.88}}}, "at_a_lower_density_in_r2SCAN": {"dopant_density_in_1e14_per_cm2": 0.72, "segregation_energy_eV": {"from the interior of In₀.₅Ga₀.₅As": -0.1}, "electron_barrier_shift_eV": 0.01, "neighbours_at_the_interface": "2 Ga at 2.36 to 2.37 Å and 2 In at 2.52 to 2.56 Å"}, "sites": [{"relaxed_in": "r2SCAN", "place": "the interior of In₀.₅Ga₀.₅As", "sort": "in place of As", "height_over_the_boundary_A": -16.0, "neighbours": "2 Ga at 2.41 Å and 2 In at 2.56 Å", "replaces_atom": 40, "counts_as_the_interface": false, "energy_eV": {"r2SCAN": 0.1, "HSE06": 0.1}}, {"relaxed_in": "r2SCAN", "place": "the seventh atomic layer of In₀.₅Ga₀.₅As", "sort": "in place of As", "height_over_the_boundary_A": -10.2, "neighbours": "2 Ga at 2.40 Å and 2 In at 2.55 to 2.56 Å", "replaces_atom": 48, "counts_as_the_interface": false, "energy_eV": {"r2SCAN": 0.08}}, {"relaxed_in": "r2SCAN", "place": "the third atomic layer of In₀.₅Ga₀.₅As", "sort": "in place of As", "height_over_the_boundary_A": -4.5, "neighbours": "2 Ga at 2.36 to 2.37 Å and 2 In at 2.53 to 2.56 Å", "replaces_atom": 74, "counts_as_the_interface": true, "energy_eV": {"r2SCAN": 0.0, "HSE06": 0.0}, "electron_barrier_shift_eV": {"r2SCAN": 0.01, "HSE06": 0.01}}, {"relaxed_in": "r2SCAN", "place": "the third atomic layer of In₀.₅Ga₀.₅As", "sort": "in place of As", "height_over_the_boundary_A": -4.0, "neighbours": "2 Ga at 2.45 to 2.48 Å and 2 In at 2.61 Å", "replaces_atom": 76, "counts_as_the_interface": true, "energy_eV": {"r2SCAN": 0.25}, "electron_barrier_shift_eV": {"r2SCAN": 0.0}}, {"relaxed_in": "r2SCAN", "place": "the first atomic layer of In₀.₅Ga₀.₅As", "sort": "in place of As", "height_over_the_boundary_A": -1.4, "neighbours": "1 Ga at 2.43 Å, 1 As at 2.43 Å, 1 In at 2.60 Å and 1 Ti at 2.77 Å", "replaces_atom": 88, "counts_as_the_interface": true, "energy_eV": {"r2SCAN": 0.24}, "electron_barrier_shift_eV": {"r2SCAN": -0.02}}, {"relaxed_in": "r2SCAN", "place": "the first atomic layer of In₀.₅Ga₀.₅As", "sort": "in place of As", "height_over_the_boundary_A": -1.3, "neighbours": "1 Ga at 2.43 Å, 1 As at 2.46 Å, 1 In at 2.61 Å and 1 Ti at 2.73 Å", "replaces_atom": 78, "counts_as_the_interface": true, "energy_eV": {"r2SCAN": 0.26}, "electron_barrier_shift_eV": {"r2SCAN": -0.03}}], "change_in_an_electrons_potential_energy": {"about": "In r²SCAN, with the dopant on that lowest site: the median over the other atoms in slices of 4 Å, against the deep atoms of In₀.₅Ga₀.₅As.", "height_over_the_boundary_A": [-30, -26, -22, -18, -14, -10, -6, -2, 2, 7, 10, 13, 16], "eV": [0.0, 0.0, 0.0, 0.0, 0.0, 0.0, 0.0, 0.0, -0.01, -0.01, -0.01, -0.01, -0.01]}, "structures": {"about": "Cartesian positions in Å, both relaxed in r²SCAN. The doped one has the lowest site at the interface, and began from PET-MAD's relaxed structure. Atoms count from 1.", "cell": [[5.8729, 5.9222, 0.0], [-5.8729, 5.9222, 0.0], [0.0, 0.0, 65.7324]], "boundary_z": 40.46, "held_atoms": [1, 2, 3, 5, 15, 16, 17, 19, 29, 30, 31, 32, 33, 34, 145, 146, 147, 148, 155, 156, 157, 158, 165, 166, 167, 168, 175, 176, 177, 178, 185, 186, 187, 188, 195, 196, 197, 198, 205, 206, 207, 208, 215, 216, 217, 218], "clean": ["As -1.790 4.450 9.630", "As -4.232 7.402 10.061", "Ga 3.041 5.800 11.385", "As 1.421 4.546 12.761", "In -0.166 3.129 11.199", "As -1.401 7.288 12.746", "Ga -5.851 5.936 14.253", "As 4.384 4.557 15.666", "In -2.946 8.852 14.189", "As 1.488 7.284 15.711", "Ga -2.927 5.911 17.165", "As -4.407 4.554 18.622", "In -0.008 8.893 17.142", "As 4.415 7.282 18.626", "As 4.080 4.446 9.630", "As 1.642 7.404 10.060", "Ga -2.832 5.800 11.387", "As -4.452 4.545 12.762", "In -0.167 9.051 11.200", "As 4.471 7.288 12.744", "Ga 0.023 5.935 14.254", "As -1.487 4.555 15.666", "In 2.928 8.851 14.189", "As -4.387 7.285 15.711", "Ga 2.946 5.911 17.170", "As 1.465 4.554 18.628", "In -0.009 2.971 17.146", "As -1.458 7.282 18.620", "H -0.756 5.536 9.392", "H -3.301 8.143 9.139", "H -4.896 6.559 9.008", "H 5.113 5.532 9.387", "H 2.575 8.150 9.145", "H 0.983 6.566 9.000", "Ga 0.003 5.923 20.096", "As -1.471 4.559 21.559", "In 2.936 8.878 20.089", "As -4.396 7.278 21.566", "Ga 2.941 5.917 23.021", "As 1.473 4.555 24.486", "In 0.002 2.959 23.020", "As -1.463 7.281 24.512", "Ga 5.866 5.928 25.967", "As 4.393 4.570 27.439", "In 2.932 2.965 25.968", "As 1.487 7.266 27.439", "Ga -2.932 5.918 28.858", "As -4.389 4.551 30.315", "In 0.004 8.880 28.866", "As 4.413 7.277 30.432", "Ga -0.048 5.965 31.835", "In -2.965 2.989 31.849", "Ga -5.865 5.919 20.096", "As 4.409 4.552 21.557", "In -2.934 8.874 20.089", "As 1.469 7.284 21.564", "Ga -2.932 5.917 23.042", "As -4.403 4.555 24.512", "In 0.002 8.881 23.038", "As 4.407 7.281 24.485", "Ga 0.015 5.910 25.967", "As -1.447 4.540 27.433", "In 2.948 8.870 25.968", "As -4.418 7.296 27.434", "Ga 2.940 5.918 28.947", "As 1.468 4.559 30.432", "In 0.004 2.957 28.948", "As -1.476 7.286 30.315", "Ga -5.816 5.872 31.835", "In -2.899 8.848 31.849", "As -1.523 4.620 33.316", "As -4.341 7.217 33.316", "Ga 2.941 5.919 34.579", "As 1.567 4.490 35.988", "In 0.004 2.958 34.610", "As -1.420 7.214 36.494", "Ga -0.234 0.237 37.658", "As 3.912 5.074 39.121", "In 2.867 3.040 37.737", "As 1.971 6.764 39.122", "As -1.385 10.414 33.303", "As 1.393 7.345 33.304", "Ga -2.932 5.919 34.936", "As -4.444 4.623 36.494", "In 0.004 8.880 34.971", "As 4.315 7.348 35.988", "Ga 0.244 5.679 37.658", "As -0.820 3.924 39.094", "In 3.015 8.798 37.737", "As 0.830 1.992 39.094", "Ti -1.435 4.424 41.794", "N 2.943 5.920 41.914", "Ti -2.934 2.962 43.940", "N 1.474 4.440 43.949", "Ti 1.471 7.404 46.086", "N 0.006 2.959 46.102", "Ti -1.462 1.480 41.945", "N -2.934 8.885 41.802", "Ti 2.943 5.920 43.961", "N -4.397 7.400 43.930", "Ti 1.475 4.439 46.045", "N -5.866 5.920 46.092", "Ti 1.447 1.494 41.794", "N 0.006 8.881 41.759", "Ti -5.861 5.915 43.945", "N -1.463 7.402 43.918", "Ti -1.458 10.358 46.086", "N -2.930 5.920 46.082", "Ti -4.394 4.434 41.916", "N 0.006 5.920 41.825", "Ti 0.006 8.881 43.929", "N -1.463 4.441 43.930", "Ti -1.463 7.401 46.025", "N -2.930 2.959 46.090", "Ti 1.490 7.372 41.794", "N 0.006 2.959 41.908", "Ti 0.001 5.925 43.945", "N -1.462 1.478 43.949", "Ti -1.466 4.443 46.083", "N 2.943 5.920 46.103", "Ti 1.475 4.439 41.945", "N -5.866 5.920 41.825", "Ti 0.006 2.959 43.960", "N -1.460 10.361 43.933", "Ti -1.462 1.479 46.045", "N -2.930 8.881 46.090", "Ti 4.395 4.468 41.793", "N -2.930 5.920 41.757", "Ti -2.927 8.879 43.940", "N -4.397 4.439 43.918", "Ti -4.395 7.397 46.083", "N 0.006 8.881 46.082", "Ti -1.466 7.406 41.916", "N -2.927 2.955 41.802", "Ti -2.930 5.920 43.928", "N 1.473 7.402 43.933", "Ti -4.398 4.439 46.025", "N 0.006 5.921 46.092", "Ti 0.006 5.920 48.234", "N -1.462 1.479 48.194", "Ti -1.462 4.440 50.305", "N 2.943 5.920 50.356", "Ti -2.930 2.959 52.462", "N 1.475 4.440 52.470", "Ti 1.475 7.401 54.603", "N 0.007 2.959 54.603", "Ti 0.006 5.920 56.732", "N -1.462 1.478 56.732", "Ti 0.006 2.959 48.236", "N -1.461 10.361 48.196", "Ti -1.462 1.479 50.330", "N -2.930 8.881 50.353", "Ti 2.943 5.920 52.465", "N -4.398 7.401 52.465", "Ti 1.475 4.440 54.603", "N -5.866 5.920 54.603", "Ti 0.006 2.959 56.732", "N -1.462 10.362 56.732", "Ti -2.930 8.881 48.235", "N -4.398 4.440 48.183", "Ti -4.398 7.401 50.305", "N 0.007 8.881 50.352", "Ti -5.866 5.920 52.463", "N -1.462 7.401 52.470", "Ti -1.462 10.362 54.603", "N -2.930 5.920 54.603", "Ti -2.930 8.881 56.732", "N -4.398 4.439 56.732", "Ti -2.930 5.920 48.234", "N 1.474 7.402 48.197", "Ti -4.398 4.440 50.329", "N 0.006 5.920 50.353", "Ti 0.007 8.881 52.462", "N -1.462 4.440 52.465", "Ti -1.462 7.401 54.603", "N -2.930 2.959 54.603", "Ti -2.930 5.920 56.732", "N 1.475 7.401 56.732", "Ti -2.930 2.959 48.235", "N 1.475 4.440 48.194", "Ti 1.474 7.401 50.305", "N 0.007 2.959 50.356", "Ti 0.006 5.920 52.463", "N -1.462 1.479 52.470", "Ti -1.462 4.440 54.603", "N 2.943 5.920 54.603", "Ti -2.930 2.959 56.732", "N 1.475 4.439 56.732", "Ti 2.943 5.920 48.236", "N -4.397 7.400 48.196", "Ti 1.475 4.440 50.330", "N -5.866 5.920 50.353", "Ti 0.007 2.959 52.464", "N -1.461 10.362 52.465", "Ti -1.462 1.479 54.603", "N -2.930 8.881 54.603", "Ti 2.943 5.920 56.732", "N -4.398 7.400 56.732", "Ti -5.866 5.920 48.234", "N -1.462 7.401 48.183", "Ti -1.461 10.362 50.304", "N -2.930 5.920 50.352", "Ti -2.930 8.881 52.462", "N -4.398 4.440 52.470", "Ti -4.398 7.401 54.603", "N 0.007 8.881 54.603", "Ti -5.866 5.920 56.732", "N -1.462 7.401 56.732", "Ti 0.006 8.881 48.234", "N -1.463 4.440 48.196", "Ti -1.462 7.401 50.330", "N -2.930 2.959 50.353", "Ti -2.930 5.920 52.462", "N 1.475 7.401 52.465", "Ti -4.398 4.440 54.603", "N 0.007 5.920 54.603", "Ti 0.006 8.881 56.732", "N -1.462 4.439 56.732"], "doped": ["As -1.790 4.450 9.663", "As -4.232 7.402 10.094", "Ga 3.041 5.800 11.418", "As 1.422 4.546 12.795", "In -0.166 3.129 11.232", "As -1.402 7.288 12.781", "Ga -5.851 5.935 14.288", "As 4.385 4.556 15.703", "In -2.946 8.851 14.225", "As 1.488 7.283 15.747", "Ga -2.927 5.909 17.203", "As -4.407 4.552 18.662", "In -0.008 8.892 17.180", "As 4.415 7.280 18.665", "As 4.080 4.446 9.663", "As 1.642 7.404 10.093", "Ga -2.832 5.800 11.420", "As -4.452 4.545 12.796", "In -0.167 9.051 11.233", "As 4.471 7.287 12.778", "Ga 0.023 5.934 14.288", "As -1.487 4.554 15.702", "In 2.928 8.850 14.224", "As -4.387 7.284 15.747", "Ga 2.946 5.910 17.207", "As 1.465 4.552 18.666", "In -0.009 2.969 17.183", "As -1.458 7.280 18.659", "H -0.756 5.536 9.425", "H -3.301 8.143 9.173", "H -4.896 6.559 9.041", "H 5.113 5.532 9.420", "H 2.575 8.150 9.178", "H 0.983 6.566 9.033", "Ga 0.003 5.920 20.136", "As -1.471 4.556 21.600", "In 2.936 8.875 20.130", "As -4.397 7.276 21.606", "Ga 2.939 5.913 23.064", "As 1.472 4.552 24.533", "In 0.003 2.957 23.063", "As -1.464 7.278 24.554", "Ga 5.865 5.923 26.009", "As 4.396 4.566 27.483", "In 2.933 2.959 26.014", "As 1.486 7.266 27.484", "Ga -2.939 5.910 28.910", "As -4.391 4.548 30.384", "In 0.009 8.882 28.917", "As 4.412 7.274 30.471", "Ga -0.049 5.961 31.874", "In -2.957 2.975 31.905", "Ga -5.866 5.917 20.137", "As 4.408 4.549 21.598", "In -2.934 8.871 20.128", "As 1.469 7.281 21.605", "Ga -2.933 5.914 23.082", "As -4.403 4.551 24.553", "In 0.001 8.878 23.078", "As 4.407 7.278 24.527", "Ga 0.012 5.908 26.014", "As -1.453 4.537 27.478", "In 2.947 8.867 26.009", "As -4.419 7.289 27.479", "Ga 2.939 5.914 28.987", "As 1.467 4.556 30.470", "In 0.003 2.954 28.988", "As -1.476 7.282 30.354", "Ga -5.831 5.880 31.894", "In -2.899 8.843 31.885", "As -1.511 4.614 33.361", "As -4.345 7.230 33.364", "Ga 2.903 5.881 34.656", "P 1.559 4.501 36.027", "In 0.041 2.993 34.682", "As -1.419 7.216 36.510", "Ga -0.231 0.239 37.672", "As 3.909 5.071 39.121", "In 2.849 3.067 37.709", "As 1.974 6.757 39.120", "As -1.405 10.412 33.354", "As 1.394 7.327 33.350", "Ga -2.928 5.919 34.962", "As -4.441 4.622 36.516", "In 0.006 8.878 34.994", "As 4.319 7.346 36.003", "Ga 0.271 5.662 37.638", "As -0.806 3.927 39.090", "In 3.022 8.797 37.750", "As 0.841 2.000 39.091", "Ti -1.434 4.425 41.793", "N 2.944 5.920 41.913", "Ti -2.933 2.961 43.939", "N 1.475 4.439 43.948", "Ti 1.472 7.404 46.085", "N 0.007 2.959 46.101", "Ti -1.461 1.480 41.946", "N -2.933 8.885 41.803", "Ti 2.943 5.920 43.960", "N -4.396 7.400 43.929", "Ti 1.475 4.439 46.045", "N -5.865 5.919 46.091", "Ti 1.450 1.494 41.793", "N 0.007 8.881 41.758", "Ti -5.861 5.915 43.944", "N -1.462 7.402 43.917", "Ti -1.458 10.358 46.085", "N -2.929 5.920 46.081", "Ti -4.393 4.435 41.915", "N 0.006 5.920 41.826", "Ti 0.007 8.881 43.928", "N -1.463 4.440 43.929", "Ti -1.462 7.401 46.024", "N -2.930 2.959 46.089", "Ti 1.490 7.371 41.793", "N 0.007 2.958 41.907", "Ti 0.002 5.925 43.944", "N -1.461 1.478 43.948", "Ti -1.465 4.443 46.083", "N 2.943 5.920 46.102", "Ti 1.475 4.438 41.944", "N -5.866 5.920 41.823", "Ti 0.007 2.959 43.959", "N -1.460 10.360 43.933", "Ti -1.461 1.479 46.044", "N -2.929 8.881 46.089", "Ti 4.395 4.467 41.792", "N -2.929 5.920 41.756", "Ti -2.926 8.879 43.940", "N -4.397 4.438 43.917", "Ti -4.394 7.397 46.083", "N 0.007 8.881 46.082", "Ti -1.466 7.405 41.915", "N -2.926 2.955 41.800", "Ti -2.930 5.920 43.927", "N 1.474 7.402 43.932", "Ti -4.397 4.439 46.024", "N 0.006 5.920 46.091", "Ti 0.007 5.920 48.234", "N -1.461 1.478 48.193", "Ti -1.462 4.440 50.305", "N 2.943 5.920 50.356", "Ti -2.930 2.959 52.462", "N 1.475 4.440 52.470", "Ti 1.475 7.401 54.603", "N 0.007 2.959 54.603", "Ti 0.006 5.920 56.732", "N -1.462 1.478 56.732", "Ti 0.007 2.959 48.236", "N -1.461 10.361 48.196", "Ti -1.462 1.479 50.330", "N -2.929 8.881 50.353", "Ti 2.943 5.920 52.465", "N -4.398 7.401 52.465", "Ti 1.475 4.440 54.603", "N -5.866 5.920 54.603", "Ti 0.006 2.959 56.732", "N -1.462 10.362 56.732", "Ti -2.930 8.881 48.235", "N -4.398 4.439 48.183", "Ti -4.398 7.400 50.305", "N 0.007 8.881 50.352", "Ti -5.866 5.920 52.463", "N -1.462 7.401 52.470", "Ti -1.462 10.362 54.603", "N -2.930 5.920 54.603", "Ti -2.930 8.881 56.732", "N -4.398 4.439 56.732", "Ti -2.930 5.920 48.234", "N 1.475 7.401 48.196", "Ti -4.398 4.439 50.329", "N 0.007 5.920 50.353", "Ti 0.007 8.881 52.462", "N -1.462 4.440 52.465", "Ti -1.462 7.401 54.603", "N -2.930 2.959 54.603", "Ti -2.930 5.920 56.732", "N 1.475 7.401 56.732", "Ti -2.929 2.959 48.235", "N 1.475 4.439 48.193", "Ti 1.475 7.401 50.304", "N 0.007 2.959 50.356", "Ti 0.007 5.920 52.463", "N -1.462 1.479 52.470", "Ti -1.462 4.440 54.603", "N 2.943 5.920 54.603", "Ti -2.930 2.959 56.732", "N 1.475 4.439 56.732", "Ti 2.943 5.920 48.235", "N -4.397 7.400 48.195", "Ti 1.475 4.439 50.330", "N -5.866 5.920 50.353", "Ti 0.007 2.959 52.464", "N -1.461 10.362 52.465", "Ti -1.462 1.479 54.603", "N -2.930 8.881 54.603", "Ti 2.943 5.920 56.732", "N -4.398 7.400 56.732", "Ti -5.866 5.920 48.234", "N -1.461 7.401 48.183", "Ti -1.461 10.361 50.304", "N -2.930 5.920 50.351", "Ti -2.930 8.881 52.462", "N -4.398 4.440 52.470", "Ti -4.398 7.401 54.603", "N 0.007 8.881 54.603", "Ti -5.866 5.920 56.732", "N -1.462 7.401 56.732", "Ti 0.007 8.881 48.234", "N -1.462 4.440 48.195", "Ti -1.462 7.401 50.329", "N -2.930 2.959 50.353", "Ti -2.930 5.920 52.461", "N 1.475 7.401 52.465", "Ti -4.398 4.440 54.603", "N 0.007 5.920 54.603", "Ti 0.006 8.881 56.732", "N -1.462 4.439 56.732"]}, "notes_on_the_results": {"warnings": ["In r²SCAN the Fermi level of the clean and doped cells lies at or past a band edge of In₀.₅Ga₀.₅As. Carriers then limit the shift, which depends on the method's gap and the slab's thickness.", "In HSE06 the Fermi level of the clean and doped cells lies at or past a band edge of In₀.₅Ga₀.₅As. Carriers then limit the shift, which depends on the method's gap and the slab's thickness."]}, "run_times": ["r²SCAN relaxation in our DFT code, 7 runs (218 atoms): 475 to 619 s each on 32 vCPUs (AMD EPYC).", "search of the dopant's sites with the learned potential PET-MAD (218 atoms): 297 s on 16 vCPUs (AMD EPYC).", "r²SCAN single point in our DFT code, 11 runs (218 atoms): 593 to 816 s each on 32 vCPUs (AMD EPYC).", "HSE06 single point in our DFT code, 6 runs (218 atoms): 255 to 865 s each on 60 vCPUs (Intel Xeon).", "r²SCAN single point in our DFT code, 6 runs (218 atoms): 235 to 296 s each on 16 vCPUs (AMD EPYC).", "r²SCAN relaxation in our DFT code, 3 runs (436 atoms): 819 to 981 s each on 60 vCPUs (Intel Xeon).", "r²SCAN single point in our DFT code, 3 runs (436 atoms): 800 to 1,448 s each on 60 vCPUs (Intel Xeon).", "r²SCAN band edges of a bulk crystal in our DFT code, 2 runs (4 atoms): 7 to 10 s each on 16 vCPUs (AMD EPYC).", "HSE06 band edges of a bulk crystal in our DFT code (4 atoms): 16 s on 16 vCPUs (AMD EPYC)."]}